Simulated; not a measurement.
{"material": "amorphous Hf₀.₆Ca₀.₄O₁.₃₇N₀.₁₅ on 4H-SiC", "family": "amorphous insulators on GaN and silicon carbide", "design": {"channel": "4H-SiC", "host": "Hf", "guest": "Ca", "share": 0.4, "nitrogen": 0.1}, "what": "one periodic stack of amorphous Hf₀.₆Ca₀.₄O₁.₃₇N₀.₁₅ and 4H-SiC(0001), with two interfaces", "formula": "Ca16Hf24C120H24N8O64Si120", "method": "Quenched from the melt with the learned potential PET-MAD, and partly relaxed in r²SCAN with the channel's inner planes held. The barriers use this stack's line-up, HSE06 edges for the channel, and dielectric-dependent PBE0 edges for the vibrating glass. The channel is two mirrored halves, whose backs are capped with hydrogen and face each other across a gap.", "check_against_measurements": {"summary": "Barriers for holes were compared with 18 photoemission values from three groups, mostly of simple oxides on GaN. A change of insulator within one group's values was 0.63 eV off, against 1.03 eV for predicting no change, but among the metal oxides alone it was hardly better than predicting no change. Barriers for electrons failed the same check (1.6 eV off, no better than no change), and oxynitrides, the interface's own dipole and the other properties are unchecked.", "properties": {"barrier for holes": {"bar": "missed, with an error in a change of 0.63 eV, where 0.5 was allowed and predicting no change gives 1.03", "least_change_taken_as_resolved": "0.65 eV"}}, "failed": {"barrier for electrons": "an error in a change of 1.63 eV, against a bar of 0.50 and 1.60 for predicting no change"}}, "known_limit": "Against 12 measured cases on GaN and SiC, ten of this method's conduction edges were within about 0.8 eV, as often high as low. MgO's was about 3 eV too low, and that of an oxide of Al and Ti 1.5 eV too high. So a change in the barrier for electrons between insulators was no better than predicting none.", "caveats": ["By our own rule, a cell is partly crystallised if its cations' strongest Bragg peak is over half a perfect crystal's. Glassy ones have 0.15 to 0.4 of it, and some lie between.", "The hybrid's gaps of these glasses can miss those of real films by about 2 eV either way. Silica's is 9.9 eV against a measured 8.9 (Afanas'ev and Stesmans, 2000), and MgO's barriers on GaN are 2.3 eV for holes and 0.1 for electrons, against a measured 1.2 and 2.8 (Supardan and colleagues, 2019)."], "against_photoemission": "This very pair wasn't compared. In the check's HfO₂ on 4H-SiC, the insulator's conduction edge over the channel's valence edge is 0.23 eV above one group's measured value, and the barrier for holes is 0.57 eV above one group's measured value. Nitrogen moves the valence edge, and this design may miss by another amount.", "quench_ps": 13.8, "partly_crystallised": false, "strongest_bragg_peak_of_the_cations": 0.408, "barriers_ev": {"electrons": 0.257, "holes": 1.841}, "r2scan_gap_at_one_k_point_ev": 2.303, "largest_force_left_ev_angstrom": 0.026, "structure_from_learned_potential": {"lattice_angstrom": [[9.228, 5.328, 0.0], [-9.228, 5.328, 0.0], [0.0, 0.0, 46.745]], "sites_fractional": [["Si", 0.9997, 0.5004, 0.5857], ["Si", 0.1603, 0.8274, 0.5851], ["Si", 0.0053, 0.0012, 0.5867], ["Si", 0.1678, 0.3354, 0.5867], ["Si", 0.3341, 0.6687, 0.5866], ["Si", 0.3351, 0.1722, 0.5857], ["Si", 0.4987, 0.5016, 0.5871], ["Si", 0.6681, 0.842, 0.591], ["Si", 0.4933, 0.9994, 0.5863], ["Si", 0.6676, 0.3335, 0.5865], ["Si", 0.828, 0.6671, 0.5863], ["Si", 0.8352, 0.1672, 0.586], ["C", 0.1663, 0.6648, 0.5724], ["C", 0.3275, 0.9998, 0.573], ["C", 0.1685, 0.1707, 0.5726], ["C", 0.3331, 0.5015, 0.573], ["C", 0.5004, 0.8356, 0.5739], ["C", 0.5029, 0.3368, 0.5729], ["C", 0.6639, 0.6714, 0.5745], ["C", 0.8354, 0.0008, 0.574], ["C", 0.6652, 0.1652, 0.5732], ["C", 0.8335, 0.5016, 0.5731], ["C", 0.9966, 0.8311, 0.5724], ["C", 0.0009, 0.335, 0.5729], ["Si", 0.1666, 0.6661, 0.5322], ["Si", 0.3321, 0.9999, 0.5325], ["Si", 0.1668, 0.1676, 0.5324], ["Si", 0.3334, 0.5002, 0.5326], ["Si", 0.5007, 0.8336, 0.5332], ["Si", 0.5007, 0.3342, 0.5325], ["Si", 0.666, 0.6682, 0.5334], ["Si", 0.833, 0.9994, 0.5332], ["Si", 0.6662, 0.166, 0.5326], ["Si", 0.8333, 0.5004, 0.5325], ["Si", 0.999, 0.8328, 0.5323], ["Si", 0.0004, 0.3336, 0.5324], ["C", 0.1667, 0.5, 0.519], ["C", 0.3333, 0.8333, 0.519], ["C", 0.1667, 1.0, 0.519], ["C", 0.3333, 0.3333, 0.519], ["C", 0.5, 0.6667, 0.519], ["C", 0.5, 0.1667, 0.519], ["C", 0.6667, 0.5, 0.519], ["C", 0.8333, 0.8333, 0.519], ["C", 0.6667, 1.0, 0.519], ["C", 0.8333, 0.3333, 0.519], ["C", 0.0, 0.6667, 0.519], ["C", 0.0, 0.1667, 0.519], ["Si", 0.1667, 0.5, 0.4785], ["Si", 0.3333, 0.8333, 0.4785], ["Si", 0.1667, 1.0, 0.4785], ["Si", 0.3333, 0.3333, 0.4785], ["Si", 0.5, 0.6667, 0.4785], ["Si", 0.5, 0.1667, 0.4785], ["Si", 0.6667, 0.5, 0.4785], ["Si", 0.8333, 0.8333, 0.4785], ["Si", 0.6667, 1.0, 0.4785], ["Si", 0.8333, 0.3333, 0.4785], ["Si", 0.0, 0.6667, 0.4785], ["Si", 0.0, 0.1667, 0.4785], ["C", 0.1667, 0.6667, 0.465], ["C", 0.3333, 0.0, 0.465], ["C", 0.1667, 0.1667, 0.465], ["C", 0.3333, 0.5, 0.465], ["C", 0.5, 0.8333, 0.465], ["C", 0.5, 0.3333, 0.465], ["C", 0.6667, 0.6667, 0.465], ["C", 0.8333, 0.0, 0.465], ["C", 0.6667, 0.1667, 0.465], ["C", 0.8333, 0.5, 0.465], ["C", 0.0, 0.8333, 0.465], ["C", 0.0, 0.3333, 0.465], ["Si", 0.1667, 0.6667, 0.4247], ["Si", 0.3333, 0.0, 0.4247], ["Si", 0.1667, 0.1667, 0.4247], ["Si", 0.3333, 0.5, 0.4247], ["Si", 0.5, 0.8333, 0.4247], ["Si", 0.5, 0.3333, 0.4247], ["Si", 0.6667, 0.6667, 0.4247], ["Si", 0.8333, 0.0, 0.4247], ["Si", 0.6667, 0.1667, 0.4247], ["Si", 0.8333, 0.5, 0.4247], ["Si", 0.0, 0.8333, 0.4247], ["Si", 0.0, 0.3333, 0.4247], ["C", 1.0, 0.5, 0.4113], ["C", 0.1667, 0.8333, 0.4113], ["C", 0.0, 0.0, 0.4113], ["C", 0.1667, 0.3333, 0.4113], ["C", 0.3333, 0.6667, 0.4113], ["C", 0.3333, 0.1667, 0.4113], ["C", 0.5, 0.5, 0.4113], ["C", 0.6667, 0.8333, 0.4113], ["C", 0.5, 1.0, 0.4113], ["C", 0.6667, 0.3333, 0.4113], ["C", 0.8333, 0.6667, 0.4113], ["C", 0.8333, 0.1667, 0.4113], ["Si", 1.0, 0.5, 0.3708], ["Si", 0.1667, 0.8333, 0.3708], ["Si", 0.0, 0.0, 0.3708], ["Si", 0.1667, 0.3333, 0.3708], ["Si", 0.3333, 0.6667, 0.3708], ["Si", 0.3333, 0.1667, 0.3708], ["Si", 0.5, 0.5, 0.3708], ["Si", 0.6667, 0.8333, 0.3708], ["Si", 0.5, 1.0, 0.3708], ["Si", 0.6667, 0.3333, 0.3708], ["Si", 0.8333, 0.6667, 0.3708], ["Si", 0.8333, 0.1667, 0.3708], ["C", 0.1667, 0.6667, 0.3573], ["C", 0.3333, 0.0, 0.3573], ["C", 0.1667, 0.1667, 0.3573], ["C", 0.3333, 0.5, 0.3573], ["C", 0.5, 0.8333, 0.3573], ["C", 0.5, 0.3333, 0.3573], ["C", 0.6667, 0.6667, 0.3573], ["C", 0.8333, 0.0, 0.3573], ["C", 0.6667, 0.1667, 0.3573], ["C", 0.8333, 0.5, 0.3573], ["C", 0.0, 0.8333, 0.3573], ["C", 0.0, 0.3333, 0.3573], ["H", 0.1667, 0.6667, 0.3344], ["H", 0.3333, 0.0, 0.3344], ["H", 0.1667, 0.1667, 0.3344], ["H", 0.3333, 0.5, 0.3344], ["H", 0.5, 0.8333, 0.3344], ["H", 0.5, 0.3333, 0.3344], ["H", 0.6667, 0.6667, 0.3344], ["H", 0.8333, 0.0, 0.3344], ["H", 0.6667, 0.1667, 0.3344], ["H", 0.8333, 0.5, 0.3344], ["H", 0.0, 0.8333, 0.3344], ["H", 0.0, 0.3333, 0.3344], ["Si", 0.0025, 0.5046, 0.9993], ["Si", 0.1682, 0.8364, 1.0], ["Si", 0.0012, 0.0025, 0.9985], ["Si", 0.1663, 0.3339, 0.9996], ["Si", 0.3302, 0.6675, 0.0013], ["Si", 0.332, 0.1706, 0.0001], ["Si", 0.4982, 0.5039, 0.9986], ["Si", 0.6667, 0.8397, 0.9992], ["Si", 0.5018, 0.0072, 0.0017], ["Si", 0.6637, 0.3374, 0.0013], ["Si", 0.8369, 0.6724, 1.0], ["Si", 0.8348, 0.1786, 0.9998], ["C", 0.1662, 0.6695, 0.0136], ["C", 0.3336, 0.004, 0.0135], ["C", 0.1651, 0.1681, 0.0134], ["C", 0.3322, 0.5017, 0.0132], ["C", 0.4994, 0.8362, 0.0133], ["C", 0.4984, 0.338, 0.0134], ["C", 0.6673, 0.6715, 0.0121], ["C", 0.8339, 0.0062, 0.0117], ["C", 0.6672, 0.1724, 0.0144], ["C", 0.8341, 0.5033, 0.013], ["C", 0.0016, 0.8374, 0.0136], ["C", 0.0032, 0.3391, 0.0134], ["Si", 0.1662, 0.6668, 0.054], ["Si", 0.333, 0.0007, 0.0539], ["Si", 0.166, 0.1666, 0.0537], ["Si", 0.333, 0.4998, 0.0538], ["Si", 0.5001, 0.8336, 0.054], ["Si", 0.4995, 0.3343, 0.0538], ["Si", 0.6668, 0.6676, 0.0533], ["Si", 0.8337, 0.001, 0.0531], ["Si", 0.6669, 0.1678, 0.0544], ["Si", 0.8337, 0.5007, 0.0537], ["Si", 0.0003, 0.8343, 0.0538], ["Si", 0.0008, 0.3344, 0.0537], ["C", 0.1667, 0.5, 0.0672], ["C", 0.3333, 0.8333, 0.0672], ["C", 0.1667, 1.0, 0.0672], ["C", 0.3333, 0.3333, 0.0672], ["C", 0.5, 0.6667, 0.0672], ["C", 0.5, 0.1667, 0.0672], ["C", 0.6667, 0.5, 0.0672], ["C", 0.8333, 0.8333, 0.0672], ["C", 0.6667, 1.0, 0.0672], ["C", 0.8333, 0.3333, 0.0672], ["C", 0.0, 0.6667, 0.0672], ["C", 0.0, 0.1667, 0.0672], ["Si", 0.1667, 0.5, 0.1077], ["Si", 0.3333, 0.8333, 0.1077], ["Si", 0.1667, 1.0, 0.1077], ["Si", 0.3333, 0.3333, 0.1077], ["Si", 0.5, 0.6667, 0.1077], ["Si", 0.5, 0.1667, 0.1077], ["Si", 0.6667, 0.5, 0.1077], ["Si", 0.8333, 0.8333, 0.1077], ["Si", 0.6667, 1.0, 0.1077], ["Si", 0.8333, 0.3333, 0.1077], ["Si", 0.0, 0.6667, 0.1077], ["Si", 0.0, 0.1667, 0.1077], ["C", 0.1667, 0.6667, 0.1212], ["C", 0.3333, 0.0, 0.1212], ["C", 0.1667, 0.1667, 0.1212], ["C", 0.3333, 0.5, 0.1212], ["C", 0.5, 0.8333, 0.1212], ["C", 0.5, 0.3333, 0.1212], ["C", 0.6667, 0.6667, 0.1212], ["C", 0.8333, 0.0, 0.1212], ["C", 0.6667, 0.1667, 0.1212], ["C", 0.8333, 0.5, 0.1212], ["C", 0.0, 0.8333, 0.1212], ["C", 0.0, 0.3333, 0.1212], ["Si", 0.1667, 0.6667, 0.1616], ["Si", 0.3333, 0.0, 0.1616], ["Si", 0.1667, 0.1667, 0.1616], ["Si", 0.3333, 0.5, 0.1616], ["Si", 0.5, 0.8333, 0.1616], ["Si", 0.5, 0.3333, 0.1616], ["Si", 0.6667, 0.6667, 0.1616], ["Si", 0.8333, 0.0, 0.1616], ["Si", 0.6667, 0.1667, 0.1616], ["Si", 0.8333, 0.5, 0.1616], ["Si", 0.0, 0.8333, 0.1616], ["Si", 0.0, 0.3333, 0.1616], ["C", 1.0, 0.5, 0.1749], ["C", 0.1667, 0.8333, 0.1749], ["C", 0.0, 0.0, 0.1749], ["C", 0.1667, 0.3333, 0.1749], ["C", 0.3333, 0.6667, 0.1749], ["C", 0.3333, 0.1667, 0.1749], ["C", 0.5, 0.5, 0.1749], ["C", 0.6667, 0.8333, 0.1749], ["C", 0.5, 1.0, 0.1749], ["C", 0.6667, 0.3333, 0.1749], ["C", 0.8333, 0.6667, 0.1749], ["C", 0.8333, 0.1667, 0.1749], ["Si", 1.0, 0.5, 0.2155], ["Si", 0.1667, 0.8333, 0.2155], ["Si", 0.0, 0.0, 0.2155], ["Si", 0.1667, 0.3333, 0.2155], ["Si", 0.3333, 0.6667, 0.2155], ["Si", 0.3333, 0.1667, 0.2155], ["Si", 0.5, 0.5, 0.2155], ["Si", 0.6667, 0.8333, 0.2155], ["Si", 0.5, 1.0, 0.2155], ["Si", 0.6667, 0.3333, 0.2155], ["Si", 0.8333, 0.6667, 0.2155], ["Si", 0.8333, 0.1667, 0.2155], ["C", 0.1667, 0.6667, 0.2289], ["C", 0.3333, 0.0, 0.2289], ["C", 0.1667, 0.1667, 0.2289], ["C", 0.3333, 0.5, 0.2289], ["C", 0.5, 0.8333, 0.2289], ["C", 0.5, 0.3333, 0.2289], ["C", 0.6667, 0.6667, 0.2289], ["C", 0.8333, 0.0, 0.2289], ["C", 0.6667, 0.1667, 0.2289], ["C", 0.8333, 0.5, 0.2289], ["C", 0.0, 0.8333, 0.2289], ["C", 0.0, 0.3333, 0.2289], ["H", 0.1667, 0.6667, 0.2518], ["H", 0.3333, 0.0, 0.2518], ["H", 0.1667, 0.1667, 0.2518], ["H", 0.3333, 0.5, 0.2518], ["H", 0.5, 0.8333, 0.2518], ["H", 0.5, 0.3333, 0.2518], ["H", 0.6667, 0.6667, 0.2518], ["H", 0.8333, 0.0, 0.2518], ["H", 0.6667, 0.1667, 0.2518], ["H", 0.8333, 0.5, 0.2518], ["H", 0.0, 0.8333, 0.2518], ["H", 0.0, 0.3333, 0.2518], ["O", 0.3549, 0.8556, 0.853], ["O", 0.0196, 0.1565, 0.9102], ["Hf", 0.2749, 0.9218, 0.8873], ["Hf", 0.7587, 0.0639, 0.8157], ["Ca", 0.1336, 0.3015, 0.7055], ["O", 0.135, 0.2382, 0.8544], ["O", 0.9154, 0.2767, 0.8206], ["Hf", 0.3342, 0.2991, 0.8646], ["Hf", 0.5905, 0.8132, 0.7684], ["O", 0.4569, 0.5643, 0.77], ["O", 0.8193, 0.6596, 0.6218], ["O", 0.331, 0.175, 0.9653], ["Ca", 0.9497, 0.0159, 0.8708], ["Ca", 0.9583, 0.5177, 0.8102], ["O", 0.2028, 0.1599, 0.6763], ["Hf", 0.6866, 0.2341, 0.7615], ["O", 0.1413, 0.5025, 0.7256], ["Hf", 0.473, 0.8344, 0.9432], ["O", 0.519, 0.3749, 0.6764], ["Ca", 0.3222, 0.4999, 0.9332], ["O", 0.4921, 0.5094, 0.964], ["O", 0.8681, 0.4975, 0.8548], ["O", 0.865, 0.8095, 0.9085], ["O", 0.0299, 0.0039, 0.6206], ["O", 0.8335, 0.2067, 0.9656], ["Hf", 0.4339, 0.5346, 0.8137], ["O", 0.3237, 0.6632, 0.6218], ["O", 0.4008, 0.7444, 0.7433], ["O", 0.1449, 0.6473, 0.7772], ["O", 0.6887, 0.1345, 0.6703], ["O", 0.5015, 0.7178, 0.9132], ["Ca", 0.4825, 0.1608, 0.935], ["N", 0.9408, 0.0379, 0.8074], ["O", 0.7402, 0.2232, 0.9127], ["O", 0.8514, 0.4944, 0.6723], ["N", 0.2364, 0.5028, 0.8097], ["Ca", 0.8222, 0.0534, 0.934], ["O", 0.3352, 0.3193, 0.9078], ["O", 0.7919, 0.3277, 0.7254], ["Ca", 0.3084, 0.1846, 0.7711], ["O", 0.1477, 0.6521, 0.6771], ["O", 0.3935, 0.9628, 0.68], ["O", 0.4637, 0.5164, 0.8567], ["O", 0.3454, 0.1879, 0.6207], ["O", 0.3391, 0.3097, 0.8141], ["O", 0.0015, 0.3501, 0.6721], ["Hf", 0.1233, 0.8163, 0.7654], ["O", 0.1736, 0.3455, 0.6224], ["Hf", 0.1837, 0.5106, 0.6486], ["Hf", 0.823, 0.3844, 0.9401], ["O", 0.3071, 0.4689, 0.6731], ["O", 0.655, 0.8476, 0.963], ["Hf", 0.8835, 0.6506, 0.8796], ["O", 0.3277, 0.6696, 0.9653], ["O", 0.4914, 0.7782, 0.6816], ["N", 0.6667, 0.8627, 0.628], ["O", 0.7397, 0.0185, 0.8588], ["O", 0.0001, 0.5038, 0.9641], ["O", 0.5026, 0.2039, 0.7471], ["O", 0.1703, 0.3267, 0.9642], ["Ca", 0.7553, 0.5871, 0.7559], ["O", 0.7836, 0.5145, 0.9135], ["O", 0.8658, 0.7819, 0.85], ["Hf", 0.8168, 0.3118, 0.6479], ["O", 0.6834, 0.3319, 0.6211], ["N", 0.7136, 0.0485, 0.77], ["Hf", 0.836, 0.8191, 0.8086], ["Ca", 0.24, 0.9933, 0.6473], ["Hf", 0.3261, 0.7826, 0.7039], ["Ca", 0.6677, 0.6427, 0.9337], ["Hf", 0.2469, 0.5458, 0.7639], ["O", 0.0813, 0.7455, 0.896], ["O", 0.1657, 0.8299, 0.9652], ["Ca", 0.6101, 0.6577, 0.6554], ["O", 0.6081, 0.1362, 0.8209], ["N", 0.0065, 0.9994, 0.9614], ["Ca", 0.5448, 0.2052, 0.6979], ["O", 0.8497, 0.1812, 0.6211], ["O", 0.6575, 0.3355, 0.9655], ["Hf", 0.9652, 0.5039, 0.709], ["O", 0.1285, 0.2862, 0.7669], ["O", 0.9994, 0.4975, 0.6223], ["N", 0.6126, 0.7837, 0.8122], ["N", 0.3501, 0.1092, 0.8615], ["Hf", 0.924, 0.0412, 0.7567], ["O", 0.1968, 0.0113, 0.9169], ["O", 0.4882, 0.4942, 0.6221], ["Hf", 0.1694, 0.1721, 0.9364], ["Hf", 0.107, 0.2792, 0.8125], ["Hf", 0.3999, 0.0208, 0.8275], ["Ca", 0.7634, 0.2587, 0.865], ["Hf", 0.974, 0.6762, 0.6474], ["O", 0.8489, 0.6823, 0.9648], ["Hf", 0.3574, 0.3287, 0.6521], ["O", 0.2331, 0.8711, 0.7283], ["O", 0.9384, 0.7213, 0.7916], ["O", 0.7574, 0.4106, 0.783], ["Hf", 0.5563, 0.9389, 0.6524], ["O", 0.1404, 0.7997, 0.62], ["O", 0.9582, 0.6541, 0.732], ["Ca", 0.0888, 0.9608, 0.708], ["O", 0.4689, 0.9948, 0.621], ["O", 0.9948, 0.8334, 0.67], ["N", 0.7771, 0.8208, 0.761], ["O", 0.0906, 0.9945, 0.7562], ["Ca", 0.5354, 0.7891, 0.8646], ["O", 0.9531, 0.0767, 0.7153], ["O", 0.2788, 0.9714, 0.7928], ["Ca", 0.9399, 0.0705, 0.6532], ["O", 0.5085, 0.0121, 0.9664], ["O", 0.4291, 0.9414, 0.9123], ["Hf", 0.0175, 0.8386, 0.9394]]}, "structure_after_r2scan": {"lattice_angstrom": [[9.228, 5.328, 0.0], [-9.228, 5.328, 0.0], [0.0, 0.0, 46.745]], "sites_fractional": [["Si", 0.0003, 0.4975, 0.5855], ["Si", 0.1602, 0.8244, 0.5849], ["Si", 0.0065, 0.0, 0.5867], ["Si", 0.1683, 0.3325, 0.586], ["Si", 0.3341, 0.6661, 0.5867], ["Si", 0.3356, 0.1702, 0.5855], ["Si", 0.4991, 0.4992, 0.5868], ["Si", 0.6692, 0.8396, 0.5905], ["Si", 0.4935, 0.9973, 0.586], ["Si", 0.668, 0.3309, 0.5863], ["Si", 0.8291, 0.6647, 0.5862], ["Si", 0.8359, 0.1651, 0.5856], ["C", 0.1669, 0.6627, 0.5724], ["C", 0.3277, 0.9977, 0.573], ["C", 0.169, 0.1682, 0.5724], ["C", 0.3339, 0.4999, 0.573], ["C", 0.5005, 0.8333, 0.574], ["C", 0.5035, 0.3348, 0.5729], ["C", 0.6648, 0.6689, 0.5745], ["C", 0.8364, 0.999, 0.5738], ["C", 0.6655, 0.163, 0.5731], ["C", 0.834, 0.4996, 0.5732], ["C", 0.9969, 0.8295, 0.5725], ["C", 0.0011, 0.3328, 0.5726], ["Si", 0.1667, 0.6656, 0.5322], ["Si", 0.3319, 0.9995, 0.5324], ["Si", 0.1669, 0.1671, 0.5323], ["Si", 0.3335, 0.5001, 0.5326], ["Si", 0.5006, 0.8331, 0.5331], ["Si", 0.5008, 0.3339, 0.5325], ["Si", 0.6662, 0.6677, 0.5333], ["Si", 0.8334, 0.9991, 0.5331], ["Si", 0.6662, 0.1656, 0.5326], ["Si", 0.8335, 0.5, 0.5325], ["Si", 0.999, 0.8326, 0.5324], ["Si", 0.0005, 0.3333, 0.5323], ["C", 0.1667, 0.5, 0.519], ["C", 0.3333, 0.8333, 0.519], ["C", 0.1667, 1.0, 0.519], ["C", 0.3333, 0.3333, 0.519], ["C", 0.5, 0.6667, 0.519], ["C", 0.5, 0.1667, 0.519], ["C", 0.6667, 0.5, 0.519], ["C", 0.8333, 0.8333, 0.519], ["C", 0.6667, 1.0, 0.519], ["C", 0.8333, 0.3333, 0.519], ["C", 0.0, 0.6667, 0.519], ["C", 0.0, 0.1667, 0.519], ["Si", 0.1667, 0.5, 0.4785], ["Si", 0.3333, 0.8333, 0.4785], ["Si", 0.1667, 1.0, 0.4785], ["Si", 0.3333, 0.3333, 0.4785], ["Si", 0.5, 0.6667, 0.4785], ["Si", 0.5, 0.1667, 0.4785], ["Si", 0.6667, 0.5, 0.4785], ["Si", 0.8333, 0.8333, 0.4785], ["Si", 0.6667, 1.0, 0.4785], ["Si", 0.8333, 0.3333, 0.4785], ["Si", 0.0, 0.6667, 0.4785], ["Si", 0.0, 0.1667, 0.4785], ["C", 0.1667, 0.6667, 0.465], ["C", 0.3333, 0.0, 0.465], ["C", 0.1667, 0.1667, 0.465], ["C", 0.3333, 0.5, 0.465], ["C", 0.5, 0.8333, 0.465], ["C", 0.5, 0.3333, 0.465], ["C", 0.6667, 0.6667, 0.465], ["C", 0.8333, 0.0, 0.465], ["C", 0.6667, 0.1667, 0.465], ["C", 0.8333, 0.5, 0.465], ["C", 0.0, 0.8333, 0.465], ["C", 0.0, 0.3333, 0.465], ["Si", 0.1667, 0.6667, 0.4247], ["Si", 0.3333, 0.0, 0.4247], ["Si", 0.1667, 0.1667, 0.4247], ["Si", 0.3333, 0.5, 0.4247], ["Si", 0.5, 0.8333, 0.4247], ["Si", 0.5, 0.3333, 0.4247], ["Si", 0.6667, 0.6667, 0.4247], ["Si", 0.8333, 0.0, 0.4247], ["Si", 0.6667, 0.1667, 0.4247], ["Si", 0.8333, 0.5, 0.4247], ["Si", 0.0, 0.8333, 0.4247], ["Si", 0.0, 0.3333, 0.4247], ["C", 1.0, 0.5, 0.4113], ["C", 0.1667, 0.8333, 0.4113], ["C", 0.0, 0.0, 0.4113], ["C", 0.1667, 0.3333, 0.4113], ["C", 0.3333, 0.6667, 0.4113], ["C", 0.3333, 0.1667, 0.4113], ["C", 0.5, 0.5, 0.4113], ["C", 0.6667, 0.8333, 0.4113], ["C", 0.5, 1.0, 0.4113], ["C", 0.6667, 0.3333, 0.4113], ["C", 0.8333, 0.6667, 0.4113], ["C", 0.8333, 0.1667, 0.4113], ["Si", 1.0, 0.5, 0.3708], ["Si", 0.1667, 0.8333, 0.3708], ["Si", 0.0, 0.0, 0.3708], ["Si", 0.1667, 0.3333, 0.3708], ["Si", 0.3333, 0.6667, 0.3708], ["Si", 0.3333, 0.1667, 0.3708], ["Si", 0.5, 0.5, 0.3708], ["Si", 0.6667, 0.8333, 0.3708], ["Si", 0.5, 1.0, 0.3708], ["Si", 0.6667, 0.3333, 0.3708], ["Si", 0.8333, 0.6667, 0.3708], ["Si", 0.8333, 0.1667, 0.3708], ["C", 0.1667, 0.6667, 0.3573], ["C", 0.3333, 0.0, 0.3573], ["C", 0.1667, 0.1667, 0.3573], ["C", 0.3333, 0.5, 0.3573], ["C", 0.5, 0.8333, 0.3573], ["C", 0.5, 0.3333, 0.3573], ["C", 0.6667, 0.6667, 0.3573], ["C", 0.8333, 0.0, 0.3573], ["C", 0.6667, 0.1667, 0.3573], ["C", 0.8333, 0.5, 0.3573], ["C", 0.0, 0.8333, 0.3573], ["C", 0.0, 0.3333, 0.3573], ["H", 0.1667, 0.6667, 0.3344], ["H", 0.3333, 0.0, 0.3344], ["H", 0.1667, 0.1667, 0.3344], ["H", 0.3333, 0.5, 0.3344], ["H", 0.5, 0.8333, 0.3344], ["H", 0.5, 0.3333, 0.3344], ["H", 0.6667, 0.6667, 0.3344], ["H", 0.8333, 0.0, 0.3344], ["H", 0.6667, 0.1667, 0.3344], ["H", 0.8333, 0.5, 0.3344], ["H", 0.0, 0.8333, 0.3344], ["H", 0.0, 0.3333, 0.3344], ["Si", 0.0014, 0.5008, 0.9993], ["Si", 0.168, 0.8326, 0.0], ["Si", 0.0008, 0.9982, 0.9983], ["Si", 0.1657, 0.3301, 0.9993], ["Si", 0.329, 0.6634, 0.0011], ["Si", 0.332, 0.167, 0.9999], ["Si", 0.498, 0.5006, 0.9987], ["Si", 0.6668, 0.8361, 0.9993], ["Si", 0.5012, 0.0033, 0.0015], ["Si", 0.6629, 0.3331, 0.0011], ["Si", 0.8354, 0.668, 0.0001], ["Si", 0.8344, 0.1742, 0.0001], ["C", 0.1656, 0.666, 0.0136], ["C", 0.3334, 0.0008, 0.0135], ["C", 0.165, 0.165, 0.0132], ["C", 0.3315, 0.4983, 0.013], ["C", 0.4987, 0.8326, 0.0132], ["C", 0.4983, 0.3348, 0.0132], ["C", 0.667, 0.6685, 0.0122], ["C", 0.834, 0.003, 0.0118], ["C", 0.6667, 0.1688, 0.0143], ["C", 0.8329, 0.4997, 0.0129], ["C", 0.001, 0.8336, 0.0135], ["C", 0.0029, 0.3358, 0.0133], ["Si", 0.166, 0.6661, 0.0539], ["Si", 0.333, 0.0001, 0.0538], ["Si", 0.166, 0.166, 0.0536], ["Si", 0.3327, 0.4992, 0.0536], ["Si", 0.4998, 0.8329, 0.0539], ["Si", 0.4995, 0.3337, 0.0537], ["Si", 0.6667, 0.667, 0.0533], ["Si", 0.8338, 0.0005, 0.0532], ["Si", 0.6667, 0.1672, 0.0542], ["Si", 0.8334, 0.4999, 0.0536], ["Si", 0.0003, 0.8337, 0.0537], ["Si", 0.0009, 0.3339, 0.0536], ["C", 0.1667, 0.5, 0.0672], ["C", 0.3333, 0.8333, 0.0672], ["C", 0.1667, 1.0, 0.0672], ["C", 0.3333, 0.3333, 0.0672], ["C", 0.5, 0.6667, 0.0672], ["C", 0.5, 0.1667, 0.0672], ["C", 0.6667, 0.5, 0.0672], ["C", 0.8333, 0.8333, 0.0672], ["C", 0.6667, 1.0, 0.0672], ["C", 0.8333, 0.3333, 0.0672], ["C", 0.0, 0.6667, 0.0672], ["C", 0.0, 0.1667, 0.0672], ["Si", 0.1667, 0.5, 0.1077], ["Si", 0.3333, 0.8333, 0.1077], ["Si", 0.1667, 1.0, 0.1077], ["Si", 0.3333, 0.3333, 0.1077], ["Si", 0.5, 0.6667, 0.1077], ["Si", 0.5, 0.1667, 0.1077], ["Si", 0.6667, 0.5, 0.1077], ["Si", 0.8333, 0.8333, 0.1077], ["Si", 0.6667, 1.0, 0.1077], ["Si", 0.8333, 0.3333, 0.1077], ["Si", 0.0, 0.6667, 0.1077], ["Si", 0.0, 0.1667, 0.1077], ["C", 0.1667, 0.6667, 0.1212], ["C", 0.3333, 0.0, 0.1212], ["C", 0.1667, 0.1667, 0.1212], ["C", 0.3333, 0.5, 0.1212], ["C", 0.5, 0.8333, 0.1212], ["C", 0.5, 0.3333, 0.1212], ["C", 0.6667, 0.6667, 0.1212], ["C", 0.8333, 0.0, 0.1212], ["C", 0.6667, 0.1667, 0.1212], ["C", 0.8333, 0.5, 0.1212], ["C", 0.0, 0.8333, 0.1212], ["C", 0.0, 0.3333, 0.1212], ["Si", 0.1667, 0.6667, 0.1616], ["Si", 0.3333, 0.0, 0.1616], ["Si", 0.1667, 0.1667, 0.1616], ["Si", 0.3333, 0.5, 0.1616], ["Si", 0.5, 0.8333, 0.1616], ["Si", 0.5, 0.3333, 0.1616], ["Si", 0.6667, 0.6667, 0.1616], ["Si", 0.8333, 0.0, 0.1616], ["Si", 0.6667, 0.1667, 0.1616], ["Si", 0.8333, 0.5, 0.1616], ["Si", 0.0, 0.8333, 0.1616], ["Si", 0.0, 0.3333, 0.1616], ["C", 1.0, 0.5, 0.1749], ["C", 0.1667, 0.8333, 0.1749], ["C", 0.0, 0.0, 0.1749], ["C", 0.1667, 0.3333, 0.1749], ["C", 0.3333, 0.6667, 0.1749], ["C", 0.3333, 0.1667, 0.1749], ["C", 0.5, 0.5, 0.1749], ["C", 0.6667, 0.8333, 0.1749], ["C", 0.5, 1.0, 0.1749], ["C", 0.6667, 0.3333, 0.1749], ["C", 0.8333, 0.6667, 0.1749], ["C", 0.8333, 0.1667, 0.1749], ["Si", 1.0, 0.5, 0.2155], ["Si", 0.1667, 0.8333, 0.2155], ["Si", 0.0, 0.0, 0.2155], ["Si", 0.1667, 0.3333, 0.2155], ["Si", 0.3333, 0.6667, 0.2155], ["Si", 0.3333, 0.1667, 0.2155], ["Si", 0.5, 0.5, 0.2155], ["Si", 0.6667, 0.8333, 0.2155], ["Si", 0.5, 1.0, 0.2155], ["Si", 0.6667, 0.3333, 0.2155], ["Si", 0.8333, 0.6667, 0.2155], ["Si", 0.8333, 0.1667, 0.2155], ["C", 0.1667, 0.6667, 0.2289], ["C", 0.3333, 0.0, 0.2289], ["C", 0.1667, 0.1667, 0.2289], ["C", 0.3333, 0.5, 0.2289], ["C", 0.5, 0.8333, 0.2289], ["C", 0.5, 0.3333, 0.2289], ["C", 0.6667, 0.6667, 0.2289], ["C", 0.8333, 0.0, 0.2289], ["C", 0.6667, 0.1667, 0.2289], ["C", 0.8333, 0.5, 0.2289], ["C", 0.0, 0.8333, 0.2289], ["C", 0.0, 0.3333, 0.2289], ["H", 0.1667, 0.6667, 0.2518], ["H", 0.3333, 0.0, 0.2518], ["H", 0.1667, 0.1667, 0.2518], ["H", 0.3333, 0.5, 0.2518], ["H", 0.5, 0.8333, 0.2518], ["H", 0.5, 0.3333, 0.2518], ["H", 0.6667, 0.6667, 0.2518], ["H", 0.8333, 0.0, 0.2518], ["H", 0.6667, 0.1667, 0.2518], ["H", 0.8333, 0.5, 0.2518], ["H", 0.0, 0.8333, 0.2518], ["H", 0.0, 0.3333, 0.2518], ["O", 0.3544, 0.8362, 0.8541], ["O", 0.0191, 0.1449, 0.9095], ["Hf", 0.2739, 0.9046, 0.8881], ["Hf", 0.7566, 0.0315, 0.8159], ["Ca", 0.1358, 0.2776, 0.704], ["O", 0.1377, 0.2086, 0.8543], ["O", 0.9183, 0.2458, 0.8209], ["Hf", 0.3372, 0.2792, 0.8652], ["Hf", 0.5971, 0.7874, 0.7677], ["O", 0.462, 0.5406, 0.7702], ["O", 0.8221, 0.6561, 0.6219], ["O", 0.3299, 0.1679, 0.9651], ["Ca", 0.9514, 0.9876, 0.8717], ["Ca", 0.9671, 0.4901, 0.8107], ["O", 0.2464, 0.1548, 0.6797], ["Hf", 0.6911, 0.2066, 0.7593], ["O", 0.1353, 0.4658, 0.7268], ["Hf", 0.4753, 0.8263, 0.9438], ["O", 0.542, 0.387, 0.6751], ["Ca", 0.324, 0.4916, 0.9335], ["O", 0.4926, 0.5047, 0.9641], ["O", 0.8797, 0.4742, 0.8559], ["O", 0.8667, 0.7919, 0.9079], ["O", 0.0306, 0.0033, 0.6208], ["O", 0.8339, 0.1993, 0.9656], ["Hf", 0.4335, 0.5064, 0.8133], ["O", 0.3241, 0.6593, 0.6222], ["O", 0.4056, 0.7164, 0.7422], ["O", 0.1549, 0.6261, 0.7776], ["O", 0.6829, 0.1202, 0.6689], ["O", 0.5027, 0.7076, 0.9137], ["Ca", 0.4789, 0.152, 0.9346], ["N", 0.9448, 0.0083, 0.8077], ["O", 0.743, 0.207, 0.9129], ["O", 0.8569, 0.486, 0.6722], ["N", 0.2362, 0.4711, 0.8086], ["Ca", 0.8226, 0.0448, 0.9338], ["O", 0.3372, 0.3071, 0.9081], ["O", 0.7904, 0.3067, 0.7234], ["Ca", 0.3097, 0.1558, 0.7713], ["O", 0.1527, 0.6367, 0.678], ["O", 0.3888, 0.9438, 0.6794], ["O", 0.4645, 0.4975, 0.8565], ["O", 0.3465, 0.1847, 0.6205], ["O", 0.3463, 0.2858, 0.8142], ["O", 0.0001, 0.3375, 0.6723], ["Hf", 0.1289, 0.7919, 0.7658], ["O", 0.1745, 0.3401, 0.6216], ["Hf", 0.1836, 0.4968, 0.6478], ["Hf", 0.8222, 0.3679, 0.9407], ["O", 0.3042, 0.4524, 0.6729], ["O", 0.6572, 0.8429, 0.9633], ["Hf", 0.8853, 0.6257, 0.88], ["O", 0.3264, 0.6623, 0.9651], ["O", 0.4982, 0.7673, 0.6813], ["N", 0.6703, 0.8582, 0.6277], ["O", 0.7431, 0.9918, 0.8593], ["O", 0.9976, 0.4978, 0.964], ["O", 0.5061, 0.1833, 0.7466], ["O", 0.1688, 0.3192, 0.9638], ["Ca", 0.7692, 0.5603, 0.7556], ["O", 0.7763, 0.4941, 0.9133], ["O", 0.8635, 0.7512, 0.8498], ["Hf", 0.8134, 0.302, 0.6475], ["O", 0.6834, 0.327, 0.6211], ["N", 0.7204, 0.0224, 0.7693], ["Hf", 0.8385, 0.7909, 0.8082], ["Ca", 0.2447, 0.9877, 0.6463], ["Hf", 0.3317, 0.7661, 0.7035], ["Ca", 0.6669, 0.6275, 0.9331], ["Hf", 0.2529, 0.5252, 0.7631], ["O", 0.0832, 0.7248, 0.8964], ["O", 0.1664, 0.8242, 0.9652], ["Ca", 0.6268, 0.6512, 0.6547], ["O", 0.6096, 0.1047, 0.8221], ["N", 0.004, 0.9906, 0.9611], ["Ca", 0.532, 0.192, 0.697], ["O", 0.8511, 0.177, 0.6207], ["O", 0.6566, 0.3274, 0.9652], ["Hf", 0.9702, 0.4804, 0.7077], ["O", 0.1212, 0.2411, 0.7671], ["O", 0.0006, 0.4914, 0.6223], ["N", 0.62, 0.7682, 0.8118], ["N", 0.3567, 0.0933, 0.8626], ["Hf", 0.9323, 0.0184, 0.756], ["O", 0.1911, 0.9978, 0.9162], ["O", 0.4905, 0.4922, 0.6219], ["Hf", 0.1673, 0.1619, 0.9364], ["Hf", 0.1052, 0.2449, 0.8126], ["Hf", 0.4014, 0.0007, 0.8288], ["Ca", 0.7739, 0.2337, 0.8655], ["Hf", 0.9757, 0.6672, 0.6471], ["O", 0.8459, 0.6749, 0.9648], ["Hf", 0.3721, 0.3274, 0.6525], ["O", 0.2484, 0.8557, 0.7298], ["O", 0.9418, 0.6906, 0.7916], ["O", 0.7702, 0.3786, 0.7819], ["Hf", 0.549, 0.9239, 0.6515], ["O", 0.1389, 0.7937, 0.6198], ["O", 0.9723, 0.6337, 0.7318], ["Ca", 0.1075, 0.9445, 0.7077], ["O", 0.4674, 0.9895, 0.6207], ["O", 0.998, 0.8254, 0.6697], ["N", 0.7815, 0.791, 0.761], ["O", 0.0926, 0.9646, 0.7557], ["Ca", 0.538, 0.7648, 0.8648], ["O", 0.961, 0.0521, 0.7144], ["O", 0.2795, 0.9468, 0.794], ["Ca", 0.9099, 0.0383, 0.6519], ["O", 0.5075, 0.0049, 0.9663], ["O", 0.4281, 0.9306, 0.9133], ["Hf", 0.0153, 0.8273, 0.94]]}, "definitions": "The barrier for holes is the channel's valence edge less the insulator's, and that for electrons is the insulator's conduction edge less the channel's. By our own rule, the glass's valence edge passes over one filled level for every 20 anions, which in oxides usually puts it 0.2 to 0.7 eV under the highest, and with nitrogen can put it further. Its conduction edge passes over up to as many empty levels that are spread over fewer than ten atoms.", "run_times": ["r²SCAN and HSE06 on the channel's crystal (8 atoms): 8 s on 16 vCPUs (Intel Xeon).", "melt, quench and vibrations of the glass with PET-MAD, 6 runs (101 atoms): 1,464 to 1,918 s each on 4 vCPUs (AMD EPYC).", "r²SCAN relaxation of the glass in the DFT code, 6 runs (101 atoms): 268 to 666 s each on 16 vCPUs (Intel Xeon).", "levels of the glass in the DFT code, once with HSE06 and twice with dielectric-dependent PBE0, 6 runs (101 atoms): 669 to 1,122 s each on 16 vCPUs (Intel Xeon).", "melt and quench of the insulator on the channel with PET-MAD, 10 runs (280 atoms): 559 to 4,342 s each on 16 vCPUs (AMD EPYC, Intel Xeon).", "r²SCAN relaxation of the stack in the DFT code, 10 runs (376 atoms): 267 to 807 s each on 16 vCPUs (Intel Xeon)."]}